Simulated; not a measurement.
{"material": "amorphous SiO₂/largely crystalline HfO₂ with an oxide layer of 50% W and 50% Yb, at 10.9×10¹⁴ cations/cm²", "family": "thinner and thicker dipole layers between amorphous silica and largely crystalline hafnia", "design": {"dopant": "Yb", "codopant": "W", "share": 50, "cations": 12}, "added_cations_1e14_per_cm2": {"W": 5.44, "Yb": 5.44}, "method": "Learned potentials made this structure. NEP89 quenched the two films, and PET-MAD relaxed them, and then, with every mass set to 25 u, melted the middle of the stack at 5000 K, held it at 3200 K for 4.5 ps, cooled it to 1400 K in 9 ps and then to 100 K, and relaxed it. r²SCAN in VASP at 420 eV (PAW, Γ point, dipole correction) then relaxed it for up to 12 steps, towards 0.12 eV/Å. Atoms tagged 0 stayed where the potentials put them, and those tagged 2 moved as one body. A threshold shift is the vacuum step of a blank, which is the same stack with a layer of HfO₂, less this stack's. The learned potential is poor for open 4f shells, so it melted Lu in place of Yb, and only the DFT relaxation tells the two apart. There Yb is trivalent, with its 4f electrons held in the core, so their levels are left out of the gap. Our DFT code has no PAW file of Eu, Gd or Yb with 4f in the core, so VASP calculated these cells. The undoped ones are our DFT code's. The blank's layer has as many cations as this one. What HSE06 adds to the blank is taken from a blank with eight. No cell was tested for whether bonds still join the silica to the hafnia.", "check_against_measurements": "At this dose the method failed its check. With La, Al and Y, mean shifts from the blank were 0.37 V off, where predicting no shift gives 0.29, though the three came out in the measured order. From the stack with no layer, which wasn't the check's zero, they were 0.20 V off. The measured values were interpolated or scaled from other doses, and the other elements and quantities are unchecked at this one. No measured shift was compared for W. No measured shift was compared for Yb.", "limits": "There is no silicon channel, gate metal or fixed charge, and the layer was put at the interface by hand. The potentials have no explicit long-range electrostatics. PET-MAD's energies favour large dipoles more than r²SCAN's do, so it probably exaggerates differences between layers. The slab's free faces can set its gap. The melt's height is fixed by an assumed volume for each oxide, which the added thickness mostly repeats.", "note": "This is one small glass. Its step scatters from glass to glass by 0.6 to 1.2 V, depending on the layer, so only the mean of many is a prediction. A state's shares are of its weight inside VASP's PAW spheres, and another division would give other shares.", "zero_of_the_shifts": "The blank only adds HfO₂ to HfO₂, which should shift nothing, yet its vacuum step lies 0.41 ± 0.05 V from that of the stack with no layer, for an unknown cause. So the zero of these shifts is unsure by about that much, and those from the blank were mostly more negative than the measured ones. This layer's mean shift is negative from the blank and positive from the stack with no layer, so the calculation doesn't show which way it moves a threshold.", "threshold_shift_of_all_cells_V": {"mean": -0.281, "standard_error": 0.092, "cells": 128, "mean_from_the_stack_with_no_layer": 0.129}, "r2SCAN": {"vacuum_step_hafnia_less_silica_eV": -1.906, "slab_gap_eV": 3.388, "highest_filled_state_shares": {"O": 0.96, "Si": 0.0, "Hf": 0.01, "W": 0.0, "Yb": 0.03}, "lowest_empty_state_shares": {"O": 0.24, "Si": 0.0, "Hf": 0.04, "W": 0.7, "Yb": 0.02}, "threshold_shift_V": -0.077, "largest_force_left_eV_per_angstrom": 0.7, "dopants": {"W": {"effective_coordination_number": 4.44, "oxygen_bond_angstrom": 1.837, "share_of_its_oxygens_on_Si": 0.07, "share_of_its_oxygens_on_Hf": 0.33}, "Yb": {"effective_coordination_number": 5.38, "oxygen_bond_angstrom": 2.214, "share_of_its_oxygens_on_Si": 0.21, "share_of_its_oxygens_on_Hf": 0.38}}, "Si_O_Si_bridges": 44, "oxygens_on_one_Si": 8, "O_O_bonds": 0}, "structure_from_the_learned_potentials": {"cell_angstrom": [10.5, 10.5, 32.0], "elements": "O Si O O O O O O O O O O O Si Si Si O O Si Si O O O O Si Si O Si Si O Si O Si O O O O Si O Si Si O O O Si O O O O O Si O O O O O O O Si O Si O Si O O Si Si Si Si O O O Hf O O Hf Hf O O O O O O O O O O O O Hf O O O Hf O Hf O O O O O O Hf O Hf O O Hf Hf Hf O O Hf O O O Hf Hf O O O O Hf O Hf Hf O Hf O Hf O Hf O O Hf Hf O O O Hf O O O Hf W O W Yb Yb O O Yb O O O Yb O Yb Yb W O O O O W O O O O O W O O O W O O O O O O O O", "tags": "011001110001000011001101111100011001001110000010100101100001111000110011111211222221112122211112112122211122112122221122112121221122211222111212111111111111111111111111111111111111111", "positions_angstrom": [[9.02, 7.674, 6.257], [8.597, 7.451, 12.179], [3.125, 7.468, 10.825], [6.569, 7.898, 8.867], [5.704, 0.952, 7.908], [2.291, 7.083, 14.417], [7.178, 7.152, 12.905], [2.546, 1.893, 9.766], [7.184, 9.766, 6.319], [5.627, 4.313, 5.691], [6.888, 3.154, 7.576], [1.567, 2.924, 11.959], [9.786, 10.264, 6.216], [10.114, 6.482, 6.595], [3.222, 9.884, 6.537], [6.782, 3.162, 5.947], [0.824, 6.414, 10.808], [2.391, 9.296, 12.625], [4.653, 4.762, 6.956], [9.652, 3.538, 6.231], [5.775, 6.294, 10.702], [1.75, 4.028, 14.581], [3.261, 10.345, 8.089], [5.954, 2.674, 9.946], [5.743, 7.124, 12.146], [2.245, 6.345, 10.034], [1.653, 9.728, 10.158], [0.907, 3.456, 13.316], [9.175, 4.836, 8.853], [6.327, 1.685, 5.457], [5.993, 0.391, 6.385], [6.74, 10.159, 10.038], [2.794, 9.062, 11.12], [0.166, 2.249, 6.09], [3.303, 5.57, 6.532], [0.166, 4.849, 12.862], [5.41, 5.811, 7.922], [2.508, 6.942, 6.949], [4.02, 10.007, 10.534], [5.527, 2.485, 11.492], [7.67, 8.924, 9.536], [2.224, 7.022, 8.542], [3.272, 8.268, 6.457], [9.987, 6.098, 8.187], [8.67, 9.215, 6.747], [1.891, 0.118, 5.916], [8.423, 8.435, 10.881], [4.352, 3.371, 7.793], [5.62, 0.942, 11.958], [10.084, 5.055, 5.785], [0.534, 0.724, 6.619], [9.956, 4.266, 10.181], [1.067, 7.062, 6.238], [9.409, 10.154, 14.392], [6.468, 3.236, 12.593], [8.748, 9.251, 8.369], [8.274, 3.358, 5.376], [9.363, 3.619, 7.815], [5.638, 2.512, 8.382], [4.056, 3.113, 11.589], [5.524, 10.07, 11.102], [4.633, 6.586, 13.2], [10.239, 5.358, 11.349], [4.597, 10.316, 5.817], [0.81, 0.624, 8.249], [6.348, 6.304, 9.122], [2.669, 3.171, 10.764], [3.944, 7.028, 14.635], [2.168, 0.381, 9.138], [7.698, 5.417, 9.117], [10.311, 2.435, 13.959], [2.611, 4.712, 10.117], [0.747, 5.882, 15.153], [0.251, 6.108, 22.702], [5.725, 6.461, 21.381], [1.971, 0.811, 26.192], [1.851, 6.346, 18.711], [9.357, 5.678, 15.598], [3.72, 7.21, 26.624], [3.72, 10.017, 26.564], [7.218, 10.019, 26.572], [7.222, 1.96, 26.622], [3.72, 4.768, 26.569], [5.396, 8.906, 20.794], [7.16, 4.145, 22.904], [3.679, 3.546, 22.966], [8.96, 4.814, 24.616], [3.456, 6.036, 22.405], [8.969, 7.535, 24.808], [8.969, 0.813, 26.194], [5.469, 10.062, 24.61], [3.415, 4.591, 18.573], [6.092, 5.342, 18.967], [5.473, 10.046, 22.424], [6.863, 2.758, 19.218], [1.97, 6.062, 26.196], [3.708, 0.767, 22.642], [8.452, 1.37, 21.856], [8.959, 10.063, 24.61], [7.328, 10.453, 19.159], [7.218, 4.77, 26.578], [5.469, 4.814, 24.615], [5.471, 0.812, 26.196], [7.283, 9.228, 22.912], [5.302, 4.908, 22.512], [0.204, 8.8, 22.965], [3.72, 1.958, 26.622], [0.221, 3.398, 25.096], [2.037, 10.019, 22.438], [1.825, 4.834, 22.4], [1.968, 4.81, 24.614], [8.674, 6.616, 21.188], [3.722, 8.648, 25.093], [1.971, 2.283, 24.804], [5.47, 7.535, 24.811], [1.968, 10.058, 24.609], [10.431, 2.399, 21.197], [8.976, 5.001, 22.412], [0.218, 10.017, 26.562], [0.221, 7.21, 26.622], [3.827, 8.794, 22.943], [1.506, 10.176, 18.125], [0.221, 8.647, 25.092], [4.99, 3.808, 20.848], [7.22, 3.403, 25.099], [9.127, 10.066, 22.496], [7.222, 7.211, 26.624], [3.721, 3.399, 25.096], [0.117, 3.558, 22.969], [3.697, 2.207, 21.268], [0.222, 1.958, 26.621], [8.969, 6.064, 26.199], [5.472, 2.285, 24.81], [5.978, 1.174, 21.256], [0.092, 7.478, 21.109], [5.471, 6.063, 26.2], [8.97, 2.287, 24.808], [0.219, 4.768, 26.567], [0.362, 7.653, 19.014], [3.892, 7.581, 21.127], [1.982, 8.48, 21.175], [1.97, 7.532, 24.806], [0.441, 0.756, 22.306], [7.22, 8.652, 25.096], [8.86, 7.325, 16.476], [5.553, 8.725, 11.96], [5.042, 3.862, 18.883], [6.957, 7.272, 19.84], [3.2, 3.901, 16.269], [1.349, 0.271, 15.122], [8.811, 5.998, 11.511], [0.932, 8.858, 13.99], [9.421, 9.207, 20.684], [5.989, 7.739, 17.963], [1.868, 3.134, 21.078], [6.146, 5.896, 16.772], [9.212, 3.878, 20.835], [9.922, 9.942, 18.628], [5.913, 9.212, 16.633], [2.939, 0.701, 18.393], [8.327, 6.442, 17.932], [1.379, 5.752, 20.528], [2.612, 0.613, 20.315], [8.678, 9.027, 17.186], [7.539, 1.402, 20.111], [4.253, 2.1, 19.248], [4.225, 5.8, 15.715], [1.558, 5.416, 16.874], [0.172, 7.775, 15.876], [9.782, 1.08, 16.853], [10.241, 0.969, 15.16], [6.994, 1.63, 15.096], [9.464, 1.421, 19.614], [4.469, 2.932, 14.704], [6.218, 3.053, 14.454], [4.583, 8.349, 15.292], [4.301, 10.344, 17.653], [6.892, 4.507, 15.177], [5.318, 3.608, 17.108], [2.495, 2.077, 17.337], [3.462, 7.254, 19.22], [7.289, 7.474, 15.613], [9.858, 7.778, 13.102]]}, "structure_after_r2SCAN": {"cell_angstrom": [10.5, 10.5, 32.0], "elements": "O Si O O O O O O O O O O O Si Si Si O O Si Si O O O O Si Si O Si Si O Si O Si O O O O Si O Si Si O O O Si O O O O O Si O O O O O O O Si O Si O Si O O Si Si Si Si O O O Hf O O Hf Hf O O O O O O O O O O O O Hf O O O Hf O Hf O O O O O O Hf O Hf O O Hf Hf Hf O O Hf O O O Hf Hf O O O O Hf O Hf Hf O Hf O Hf O Hf O O Hf Hf O O O Hf O O O Hf W O W Yb Yb O O Yb O O O Yb O Yb Yb W O O O O W O O O O O W O O O W O O O O O O O O", "tags": "011001110001000011001101111100011001001110000010100101100001111000110011111211222221112122211112112122211122112122221122112121221122211222111212111111111111111111111111111111111111111", "positions_angstrom": [[9.02, 7.674, 6.257], [8.627, 7.461, 12.163], [3.148, 7.493, 10.817], [6.569, 7.898, 8.867], [5.704, 0.952, 7.908], [2.354, 7.096, 14.398], [7.21, 7.164, 12.886], [2.586, 1.9, 9.72], [7.184, 9.766, 6.319], [5.627, 4.313, 5.691], [6.888, 3.154, 7.576], [1.521, 2.887, 11.862], [9.786, 10.264, 6.216], [10.114, 6.482, 6.595], [3.222, 9.884, 6.537], [6.782, 3.162, 5.947], [0.84, 6.447, 10.778], [2.416, 9.292, 12.659], [4.653, 4.762, 6.956], [9.652, 3.538, 6.231], [5.786, 6.29, 10.693], [1.766, 3.874, 14.453], [3.261, 10.345, 8.089], [5.941, 2.661, 9.942], [5.775, 7.128, 12.124], [2.271, 6.364, 10.032], [1.664, 9.756, 10.19], [0.83, 3.382, 13.218], [9.175, 4.836, 8.853], [6.327, 1.685, 5.457], [5.993, 0.391, 6.385], [6.745, 10.171, 10.038], [2.806, 9.078, 11.145], [0.166, 2.249, 6.09], [3.303, 5.57, 6.532], [0.246, 4.877, 12.811], [5.41, 5.811, 7.922], [2.508, 6.942, 6.949], [4.034, 10.028, 10.562], [5.523, 2.487, 11.483], [7.669, 8.931, 9.533], [2.224, 7.022, 8.542], [3.272, 8.268, 6.457], [9.987, 6.098, 8.187], [8.67, 9.215, 6.747], [1.891, 0.118, 5.916], [8.437, 8.45, 10.876], [4.352, 3.371, 7.793], [5.648, 0.954, 11.985], [10.084, 5.055, 5.785], [0.534, 0.724, 6.619], [9.978, 4.281, 10.172], [1.067, 7.062, 6.238], [9.175, 9.994, 14.224], [6.542, 3.271, 12.506], [8.748, 9.251, 8.369], [8.274, 3.358, 5.376], [9.363, 3.619, 7.815], [5.638, 2.512, 8.382], [4.046, 3.094, 11.599], [5.543, 10.08, 11.116], [4.654, 6.56, 13.139], [10.262, 5.393, 11.318], [4.597, 10.316, 5.817], [0.81, 0.624, 8.249], [6.348, 6.304, 9.122], [2.674, 3.172, 10.734], [3.996, 6.95, 14.594], [2.168, 0.381, 9.138], [7.698, 5.417, 9.117], [10.079, 2.504, 13.763], [2.641, 4.73, 10.129], [0.847, 5.812, 14.967], [0.264, 5.907, 22.477], [5.751, 6.313, 21.249], [1.969, 0.637, 25.941], [1.868, 6.176, 18.506], [9.455, 5.547, 15.422], [3.718, 7.035, 26.373], [3.718, 9.842, 26.314], [7.217, 9.844, 26.321], [7.22, 1.786, 26.372], [3.719, 4.593, 26.319], [5.395, 8.726, 20.595], [7.167, 3.961, 22.676], [3.676, 3.36, 22.734], [8.959, 4.64, 24.365], [3.457, 5.83, 22.155], [8.968, 7.361, 24.558], [8.968, 0.639, 25.944], [5.467, 9.888, 24.36], [3.451, 4.416, 18.361], [6.072, 5.235, 18.834], [5.476, 9.866, 22.196], [6.928, 2.647, 19.024], [1.969, 5.887, 25.946], [3.722, 0.577, 22.374], [8.488, 1.165, 21.625], [8.958, 9.888, 24.36], [7.251, 10.345, 18.796], [7.217, 4.595, 26.327], [5.468, 4.639, 24.364], [5.47, 0.638, 25.945], [7.28, 9.039, 22.677], [5.309, 4.724, 22.289], [0.192, 8.605, 22.717], [3.718, 1.783, 26.371], [0.22, 3.224, 24.846], [2.051, 9.834, 22.202], [1.824, 4.648, 22.161], [1.966, 4.635, 24.363], [8.717, 6.393, 20.995], [3.721, 8.473, 24.843], [1.97, 2.109, 24.554], [5.469, 7.36, 24.56], [1.966, 9.884, 24.358], [10.456, 2.184, 20.966], [8.993, 4.774, 22.176], [0.216, 9.843, 26.311], [0.22, 7.035, 26.371], [3.831, 8.612, 22.714], [1.535, 10.031, 17.83], [0.219, 8.472, 24.842], [5.021, 3.6, 20.659], [7.219, 3.229, 24.848], [9.124, 9.865, 22.252], [7.22, 7.037, 26.374], [3.72, 3.224, 24.845], [0.123, 3.356, 22.732], [3.673, 2.041, 21.039], [0.22, 1.784, 26.37], [8.967, 5.89, 25.949], [5.471, 2.111, 24.56], [6.045, 0.946, 21.021], [0.103, 7.278, 20.898], [5.47, 5.888, 25.949], [8.969, 2.112, 24.557], [0.218, 4.594, 26.317], [0.398, 7.501, 18.816], [3.905, 7.392, 20.923], [1.995, 8.293, 20.969], [1.969, 7.358, 24.556], [0.446, 0.539, 22.06], [7.218, 8.478, 24.846], [8.908, 7.111, 16.357], [5.579, 8.732, 11.969], [5.096, 3.701, 18.691], [7.02, 7.14, 19.762], [3.254, 3.73, 16.07], [1.012, 0.5, 14.825], [8.824, 6.005, 11.494], [0.921, 8.912, 14.007], [9.341, 8.976, 20.447], [6.109, 7.662, 17.924], [1.87, 2.963, 20.85], [6.064, 5.898, 16.678], [9.225, 3.647, 20.611], [9.974, 9.745, 18.391], [6.142, 9.136, 16.632], [2.972, 0.553, 18.163], [8.38, 6.241, 17.828], [1.38, 5.572, 20.312], [2.578, 0.463, 20.081], [8.647, 8.858, 17.041], [7.56, 1.218, 19.858], [4.284, 1.928, 19.054], [4.212, 5.628, 15.57], [1.611, 5.266, 16.685], [0.209, 7.668, 15.777], [9.594, 0.896, 16.708], [9.785, 0.985, 14.945], [7.558, 1.774, 14.929], [9.502, 1.179, 19.408], [4.709, 2.694, 14.612], [6.432, 3.041, 14.356], [4.76, 8.14, 15.353], [4.371, 10.204, 17.471], [6.886, 4.608, 15.013], [5.434, 3.49, 16.923], [2.56, 1.948, 17.112], [3.48, 7.059, 19.027], [7.326, 7.309, 15.524], [9.921, 7.741, 13.063]]}, "run_times": ["melt and quench of 2 cells with the learned potential PET-MAD, 64 runs (183 atoms): 2,363 to 5,221 s each on 4 vCPUs (AMD EPYC, Intel Xeon).", "r²SCAN relaxation in VASP, 128 runs (183 atoms): 1,918 to 6,652 s each on 16 vCPUs (AMD EPYC, Intel Xeon).", "HSE06 single point in VASP, 4 runs (183 atoms): 1,917 to 3,871 s each on 16 vCPUs (AMD EPYC)."]}